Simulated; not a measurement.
{"formula": "LiPd2Au5", "space_group": "I4/mmm", "property": "plasma frequency and Fermi velocity", "method": {"name": "r²SCAN", "program": "The DFT code and BoltzTraP2 26.3.1", "known_error": "In our tests on 28 metals, its plasma frequencies missed the measured ones by 13% in the median and were mostly too high, most of all in the magnets Fe and FeSn, at 1.7 and 2.6 times the measured."}, "notes": ["BoltzTraP2 interpolated the bands from 405 irreducible k-points. The sums over the Fermi surface are at 300 K, without spin–orbit coupling. The plasma frequency is Drude's, unscreened. All electrons are taken to have one mean free path λ, which isn't calculated. Correlations that make electrons heavier are left out."], "values": {"plasma_frequency_eV": 6.36, "rms_fermi_velocity_1e5_m_per_s": 9.54, "resistivity_times_mean_free_path_1e-16_ohm_m2": 11.9, "lowest_plasma_frequency_eV": 6.05, "highest_plasma_frequency_eV": 6.51, "resistivity_times_mean_free_path_along_best_axis_1e-16_ohm_m2": 11.3, "resistivity_times_mean_free_path_along_worst_axis_1e-16_ohm_m2": 13.3}, "structure": {"cell": {"a": 6.63, "c": 5.98}, "sites": [["Li", "2a", 0, 0, 0], ["Pd", "4c", 0, 0.5, 0], ["Au", "2b", 0, 0, 0.5], ["Au", "8f", 0.25, 0.25, 0.25]], "relaxed_in": "r²SCAN", "starting_structure": "a calculated one from the Alexandria database"}, "ground_state": {"method": "r²SCAN", "program": "dft", "energy_above_hull_meV_per_atom": 25, "magnetic_order": "none"}, "notes_on_the_results": {"notes": ["The plasma frequency is 6.51 eV in the ab plane and 6.05 along c, with a root mean square of 6.36. On their own k-mesh, these sums have 0.28 states per eV and atom at the Fermi level.", "The resistivity times λ is 11.3 × 10⁻¹⁶ Ω m² in the ab plane and 13.3 along c, with a harmonic mean of 11.9."]}, "run_times": {"this_property": ["r²SCAN single point with band energies, 2 runs (8 atoms, 7×7×7 k-mesh): 16 s (bands at 66 k-points) and 24 s (bands at 150 k-points) on 4 vCPUs (Intel Xeon).", "r²SCAN single point with band energies, 3 runs (8 atoms, 7×7×7 k-mesh): from 16 s (bands at 405 k-points) to 19 s (bands at 320 k-points) on 16 vCPUs (Intel Xeon), summing to 52 s.", "BoltzTraP2, band interpolation and Boltzmann transport, 3 runs (8 atoms, 7 bands): from 15 s (150 irreducible k-points) to 20 s (405 irreducible k-points) on 4 vCPUs (AMD EPYC), summing to 52 s.", "Together these used 20 vCPU-minutes."]}}